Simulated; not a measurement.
{"material": "amorphous Zn₄₆In₃₁Al₂₃ oxide", "family": "amorphous oxide semiconductors", "design": {"base": "Zn", "second": "Al", "second_percent": 23, "third": "In", "third_percent": 31, "fourth": null, "fourth_percent": 0}, "nominal_atomic_percent": {"Al": 10.13, "In": 13.66, "O": 55.95, "Zn": 20.26}, "method": "One cell of this glass, which learned potentials quenched from the melt and DFT then relaxed. One cell's values scatter about the glass's. Springs kept the hot anions from pairing. So fast a quench leaves more disorder than a real glass has, and the composition may really crystallise or unmix. VASP then calculated the cells in r²SCAN+rVV10 at one k-point, without spin. A cell counts as relaxed if no force is over 0.15 eV/Å. A learned potential proposes how the ions follow a strain or a field, and directions in which it slides are pinned. That can leave one cell's modulus a fifth too high. The moduli are Voigt's averages, an upper bound. Neighbours are counted within 1.32 times the cation's usual distance to its three nearest anions, and their means are over the cations. The mean bond length averages each kind of bond's median. The formation energy is from the elements' crystals and molecules, whose runs had their own cutoff and k-meshes, with no correction. The electrons' responses are plain r²SCAN's. ε∞ is from our DFT code, by perturbation theory on a 3×3×3 mesh, with the cells as VASP had relaxed them. The ions' part of κ is VASP's, with Born charges from a finite field at one k-point. The spectrum is VASP's, of independent electrons on a 3×3×3 mesh, with the empty bands raised by HSE06's shift. Tauc's line is fitted where α is 30,000 to 200,000 per cm, and no gap is given where it ends well below the cells' lowest transitions. The index is at 633 nm, from our DFT code's ε∞, with that spectrum's dispersion.", "check_against_measurements": {"summary": "Against measurements on dense films and bulk glasses of oxides and oxynitrides, this method's mean error, and its root-mean-square error in a change, were: density 1% low and 5% (45 cases); Young's modulus 18% low and 21% (29 cases); index 1% high and 3% (34 cases); dielectric constant κ 3% low and 37% (76 cases); Tauc gap 13% low and 23% (31 cases, and 1 with no value). Over amorphous materials of all sorts, they were 1% high and 2% for 50 bond lengths, and 1% high and 13% for 53 coordination numbers. No formation energy or thermal conductivity was compared. Those cases had ε∞ from VASP's finite field at one k-point, so the index and κ with our DFT code's ε∞ haven't been compared with measurements.", "properties": {"density": {"bar": "met", "least_change_taken_as_resolved": "12%"}, "Young's modulus": {"bar": "missed, with an error in a change of 21% (23% among films), against a bar of 11% and 64% for predicting no change", "least_change_taken_as_resolved": "26%"}, "refractive index": {"bar": "missed, with an error in a change of 4.1% among films, against a bar of 3.5% and 19% for predicting no change", "least_change_taken_as_resolved": "7%"}, "dielectric constant κ": {"bar": "missed, with an error in a change of 37% (45% among films), against a bar of 15% and 90% for predicting no change", "least_change_taken_as_resolved": "57%"}, "mean bond length": {"bar": "missed, with an error in a change of 2.7% among films, against a bar of 2% and 22% for predicting no change", "least_change_taken_as_resolved": "4%"}, "mean coordination number": {"bar": "missed, with an error in a change of 13% (15% among films), against a bar of 10% and 69% for predicting no change", "least_change_taken_as_resolved": "17%"}}}, "atoms_in_the_cell": {"Al": 10, "In": 14, "O": 57, "Zn": 21}, "density_g_per_cm3": 5.496, "youngs_modulus_gpa": 112.602, "mean_coordination": 4.778, "mean_bond_length_angstrom": 2.012, "formation_energy_ev_per_atom": -2.015, "static_dielectric_constant": 12.833, "refractive_index": 2.014, "bulk_modulus_gpa": 97.906, "shear_modulus_gpa": 43.033, "electronic_dielectric_constant": 3.881, "hse06_gap_between_levels_at_gamma_ev": 2.803, "failures": [], "structure_from_the_learned_potential": {"cubic_cell_side_angstrom": 10.806, "positions_angstrom": {"Al": [[8.497, 8.277, 6.273], [8.3, 1.819, 8.573], [10.259, 7.929, 0.731], [9.225, 2.368, 0.99], [2.396, 6.207, 3.884], [10.793, 6.301, 5.466], [4.3, 6.229, 1.771], [9.138, 10.591, 7.063], [0.233, 1.659, 9.343], [5.785, 6.696, 7.14]], "In": [[2.955, 3.538, 9.599], [2.895, 6.352, 7.338], [7.876, 5.284, 5.241], [0.24, 8.195, 8.278], [5.28, 6.489, 10.051], [3.467, 0.723, 7.866], [7.764, 5.701, 1.41], [0.695, 0.798, 5.423], [6.849, 8.728, 1.308], [1.039, 4.661, 1.41], [4.029, 3.236, 2.099], [7.042, 2.669, 3.019], [1.388, 1.297, 1.806], [6.31, 3.464, 10.508]], "O": [[5.708, 2.155, 1.301], [8.182, 9.868, 5.661], [8.45, 3.399, 4.454], [3.023, 5.263, 5.298], [7.485, 0.344, 7.879], [2.415, 10.199, 1.425], [4.595, 4.792, 0.513], [2.631, 10.757, 6.015], [0.109, 9.932, 6.613], [0.836, 2.865, 5.349], [7.976, 2.067, 10.286], [2.796, 5.246, 2.382], [8.366, 1.164, 2.019], [4.825, 10.044, 4.21], [1.122, 7.162, 6.502], [10.273, 8.842, 2.248], [2.414, 2.84, 0.845], [9.802, 0.586, 8.67], [4.694, 5.659, 8.264], [2.116, 8.063, 4.087], [10.173, 3.069, 8.673], [4.423, 7.573, 6.41], [10.735, 9.009, 10.251], [0.629, 6.719, 1.107], [5.982, 4.992, 6.173], [4.276, 6.78, 3.49], [5.247, 10.06, 1.137], [10.622, 3.163, 2.164], [3.281, 1.575, 3.224], [6.425, 7.691, 8.678], [9.492, 1.377, 6.199], [7.424, 9.939, 10.48], [7.493, 3.014, 7.529], [8.253, 6.133, 3.35], [3.702, 7.42, 0.462], [9.798, 5.037, 6.166], [7.261, 7.099, 6.215], [9.002, 8.822, 7.895], [4.038, 2.312, 6.492], [9.708, 7.627, 5.212], [7.754, 9.341, 3.045], [10.645, 1.498, 0.251], [7.141, 5.342, 10.101], [2.22, 7.761, 8.833], [1.929, 1.664, 8.938], [1.557, 4.946, 10.235], [5.994, 6.852, 1.368], [10.035, 6.439, 8.901], [4.44, 10.207, 9.084], [5.531, 4.16, 3.207], [0.656, 5.614, 3.991], [4.839, 2.8, 9.124], [2.008, 4.43, 7.785], [8.566, 7.449, 0.523], [8.08, 3.71, 1.399], [6.337, 1.412, 4.591], [0.407, 0.251, 3.407]], "Zn": [[3.709, 9.465, 10.765], [9.173, 9.981, 9.852], [10.117, 3.21, 6.706], [2.498, 3.541, 6.098], [1.342, 9.164, 2.697], [6.34, 9.788, 8.744], [0.227, 4.856, 8.74], [9.03, 7.863, 3.441], [4.249, 1.08, 4.937], [1.965, 6.901, 10.497], [6.715, 0.671, 0.621], [4.247, 8.322, 4.671], [1.66, 8.973, 5.781], [4.856, 5.209, 4.637], [4.075, 10.687, 2.504], [10.398, 3.786, 4.023], [9.378, 10.557, 2.791], [7.644, 2.033, 5.846], [8.222, 6.834, 9.238], [5.537, 3.468, 7.387], [6.747, 10.275, 4.461]]}}, "structure_relaxed_by_dft": {"cubic_cell_side_angstrom": 10.794, "positions_angstrom": {"Al": [[8.49, 8.274, 6.259], [8.314, 1.843, 8.562], [10.247, 7.918, 0.734], [9.211, 2.347, 0.99], [2.401, 6.201, 3.876], [10.791, 6.294, 5.455], [4.292, 6.221, 1.762], [9.128, 10.581, 7.066], [0.235, 1.648, 9.335], [5.78, 6.692, 7.129]], "In": [[2.945, 3.541, 9.597], [2.894, 6.351, 7.332], [7.878, 5.259, 5.255], [0.245, 8.205, 8.263], [5.272, 6.484, 10.035], [3.489, 0.751, 7.866], [7.752, 5.688, 1.414], [0.697, 0.794, 5.423], [6.836, 8.714, 1.302], [1.026, 4.657, 1.426], [4.021, 3.228, 2.09], [7.037, 2.667, 3.014], [1.379, 1.293, 1.808], [6.304, 3.455, 10.478]], "O": [[5.703, 2.16, 1.294], [8.183, 9.867, 5.645], [8.439, 3.379, 4.456], [3.023, 5.269, 5.297], [7.474, 0.373, 7.858], [2.402, 10.188, 1.41], [4.579, 4.78, 0.494], [2.631, 10.758, 6.023], [0.121, 9.914, 6.625], [0.843, 2.857, 5.341], [7.969, 2.056, 10.278], [2.8, 5.229, 2.379], [8.352, 1.156, 2.03], [4.809, 10.038, 4.201], [1.126, 7.157, 6.495], [10.255, 8.83, 2.248], [2.403, 2.83, 0.839], [9.791, 0.58, 8.66], [4.694, 5.643, 8.246], [2.113, 8.049, 4.084], [10.142, 3.057, 8.672], [4.417, 7.572, 6.402], [10.733, 8.996, 10.243], [0.623, 6.708, 1.122], [5.977, 4.994, 6.164], [4.268, 6.778, 3.475], [5.237, 10.041, 1.13], [10.616, 3.134, 2.165], [3.262, 1.576, 3.214], [6.415, 7.685, 8.668], [9.489, 1.376, 6.201], [7.42, 9.924, 10.466], [7.49, 3.036, 7.523], [8.238, 6.105, 3.359], [3.69, 7.41, 0.457], [9.801, 5.032, 6.165], [7.263, 7.086, 6.218], [8.982, 8.824, 7.883], [4.04, 2.321, 6.481], [9.704, 7.619, 5.204], [7.733, 9.315, 3.043], [10.626, 1.473, 0.252], [7.132, 5.336, 10.084], [2.227, 7.762, 8.826], [1.926, 1.663, 8.919], [1.534, 4.935, 10.233], [5.985, 6.835, 1.364], [10.025, 6.445, 8.873], [4.439, 10.187, 9.057], [5.534, 4.165, 3.186], [0.66, 5.598, 3.978], [4.821, 2.775, 9.11], [2.006, 4.432, 7.783], [8.555, 7.436, 0.523], [8.089, 3.705, 1.396], [6.32, 1.415, 4.581], [0.413, 0.239, 3.412]], "Zn": [[3.688, 9.454, 10.738], [9.179, 9.995, 9.879], [10.12, 3.206, 6.7], [2.496, 3.546, 6.09], [1.336, 9.155, 2.701], [6.349, 9.785, 8.719], [0.217, 4.854, 8.728], [9.017, 7.839, 3.433], [4.237, 1.084, 4.93], [1.954, 6.883, 10.485], [6.691, 0.662, 0.614], [4.234, 8.318, 4.657], [1.679, 8.969, 5.783], [4.861, 5.21, 4.624], [4.063, 10.673, 2.491], [10.379, 3.764, 4.018], [9.359, 10.531, 2.808], [7.623, 2.016, 5.851], [8.212, 6.836, 9.228], [5.524, 3.48, 7.376], [6.733, 10.265, 4.449]]}}, "run_times": ["r²SCAN response to a field in our DFT code, 4 runs (100 to 102 atoms): 24 to 30 s each on one H100."]}